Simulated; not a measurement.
{"title": "Selective deposition: the packing of a layer of SiMe₃(NMe₂) [(dimethylamino)trimethylsilane] on bare RuO₂(110)", "series": [{"series": "Selective deposition: a layer of SiMe₃(NMe₂) [(dimethylamino)trimethylsilane] on each surface", "what_changes": "the surface"}, {"series": "Selective deposition: a layer of each inhibitor on bare RuO₂(110)", "what_changes": "the inhibitor"}], "layer": "a layer of SiC₃H₉ and C₂H₆N from SiMe₃(NMe₂), held by Si–O bonds", "equation": "SiMe₃(NMe₂) → SiC₃H₉* + C₂H₆N*", "notation": "A star marks what is bound to the surface. The bonds to the face that are named or listed are only those of each molecule's largest fragment.", "method": {"slab": "The slab was cut from the bulk crystal, with 3 trilayers. The lowest is held at the bulk's places. For this record DFT relaxed all but the 36 held atoms of the slab's 108 (Ru₃₆O₇₂), in a periodic cell of 11.25 by 11.25 Å at 112° (1.18 nm²) that is 25 Å high.", "dft": "Plane-wave PAW DFT, with a cutoff of 540 eV (around which the plane waves fade out), a 2×2 mesh of k-points shifted from Γ by 0.5 and 0.5 of a step, Gaussian smearing of 0.2 eV and a dipole correction. Each gas is one molecule in a box, at the same cutoff. Structures were converged on r²SCAN+rVV10's own forces, nearly always to 0.04 eV/Å, and to 0.1 unless a doubt says otherwise, by our optimiser, in which a learned potential only chooses the next point. Each energy is then a single point with a search for lower electronic states, magnetic ones included. That search keeps the slab's magnetic order.", "form": "Its form is the product of a first reaction on the clean face: scission of its Si–NMe₂ bond. Our rule on r²SCAN+rVV10's rates picked it as the likeliest to last, of the forms that were calculated.", "search": "Molecules were added one at a time, from 261 starts in all, which the potential PET-MAD (PET-MAD-S 1.6, learned from r²SCAN without spin), with D3(BJ) added, relaxed and ranked. In that search each took the lowest site that was left, and the earlier ones kept theirs, though DFT may have preferred other sites at each coverage. The best were also annealed from 450 K with a second learned potential. At each listed coverage DFT took a few steps from the best few of each search, and relaxed the lowest. A lower packing may exist."}, "known_errors": ["This method's transition states missed our check against measurements: r²SCAN+rVV10 put 18 of 19, mostly of small molecules on silicon and metals, lower against the gas than experiments do, and was off by 0.38 eV on average (76% of their mean size, or 3.7 decades in a rate at 250 °C), and rev-vdW-DF2 by 0.30 eV (59%). A second check judged r²SCAN+rVV10's mean errors by pass marks that we fixed beforehand. Its measurements are mostly of small molecules, and its desorptions mostly of weakly bound ones, near 200 K. The 55 free-energy barriers to desorption from metals were 22% off, mostly too high, which passes, but is no better than guessing one value for all (rev-vdW-DF2 was 30% off, mostly too low, and misses). Without Au and Ag r²SCAN+rVV10's error is 32%, which would miss. The 31 on bare oxides and graphite were 18% off, which passes (rev-vdW-DF2 was 29% off, and misses). The 20 prefactors of desorption were 1.5 decades off, mostly too high, which only just passes, but is no better than guessing one value for all. The 16 free-energy barriers to a first reaction on metals were 26% off, mostly too low, which misses (rev-vdW-DF2 was 26% off, mostly too low, and misses). The 14 free-energy barriers to a layer's decomposition on metals were 51% off, mostly too high, which misses, and is no better than guessing one value for all (rev-vdW-DF2 was 50% off, and misses). The worst was four times too high, in a perfect layer that left its fragments no free site, and 3 more layers gave no value. The 10 chances that a precursor reacts at a collision were 4.2 decades off, too high in 8, which misses, and is no better than guessing one value for all (rev-vdW-DF2 was 4.0 decades off, too high in 8, and misses). About half of those references are our estimates from the dose that saturates a face, whereas the calculation is for its best site. The 12 chances that H₂ or CH₄ reacts at a collision with a metal were 1.6 decades off, too high in 12, which passes (rev-vdW-DF2 was 1.0 decades off, too high in 10, and passes). The 43 full layers' densities were 27% off, which misses. On metals the outcome was right for 42 of 43 molecules that react on heating, and 18 of 27 that leave whole, which misses. Another 5 of its slowest cases hadn't ended. No rate was checked for a precursor of Mo, Ru or Hf, on a native oxide, or for any precursor on a layer.", "Of 30 random early layers that were searched again, twice as hard and from another seed, 28 (nine on conductors) were compared in r²SCAN+rVV10, as the other two had since been given another form. The full layer's count changed in 10 (36%), by one molecule in seven and by two in three, so its density is rough. At the same coverage the mean energy of adding moved by 0.05 eV on average (4% of its mean size), either way. The first molecule's moved by over 0.1 eV in five, and by 0.69 eV (32%) at most.", "This slab's lowest state is magnetic in r²SCAN+rVV10, and more weakly so in RPBE, which wasn't checked against a measurement.", "Every molecule takes one form, that of the first on the clean face, and counts only if it lies about as close to the face as that. Later reactions, such as further bonds to the face or cross-links, are left out, as are the barriers to adding each molecule. The cell holds a whole number of molecules, so the density comes in steps of 0.85 per nm². A real layer has disorder and gaps that so small a cell can't show.", "Energies are electronic ones, extrapolated to no smearing, with no zero-point, thermal or entropy terms and no spin–orbit coupling. They hold for this slab and coverage, and the slab's size wasn't varied for this case.", "These are calculated steps on ideal slabs, and no forecast of whether or where a film grows, even where the methods agree. A rule that we built on such steps called 22 of 50 published cases of selective deposition rightly (44%), where always saying “no selectivity” gets 25."], "coverages": {"about": "An energy of adding is the equation's, for each molecule that was added since the row before, and is negative where that is favourable. Heights are those of each molecule's top atom above the clean face's four highest heavy atoms. The hidden share and the widest opening (a circle's diameter) are of the molecules' van der Waals spheres, seen from straight above. The spacing is the mean distance to the nearest molecule's foot. Charges are Bader's, for each molecule's largest fragment. All but the energies are r²SCAN+rVV10's.", "in_order": [{"molecules": 0, "per_nm2": 0.0, "dipole_e_Å": 0.08, "cell's_moment_muB": 10.2, "work_function_eV": 5.67}, {"molecules": 1, "per_nm2": 0.9, "energy_of_adding_eV": {"r²SCAN+rVV10": -3.29, "rev-vdW-DF2": -3.02, "optB88-vdW": -3.26, "RPBE": -0.99}, "bonds_to_the_face": {"Si–O": {"for_each_molecule": 1.0, "mean_Å": 1.67}}, "heights_Å": [3.6], "spacing_Å": 11.3, "hidden_share": 0.46, "widest_opening_Å": 5.9, "charge_e": 0.9, "dipole_e_Å": 0.86, "cell's_moment_muB": 10.7, "work_function_eV": 4.48}, {"molecules": 2, "per_nm2": 1.7, "is": "the full layer", "bonds_to_the_face": {"Si–O": {"for_each_molecule": 1.0, "mean_Å": 1.66}}, "heights_Å": [3.7, 3.7], "spacing_Å": 6.8, "hidden_share": 0.88, "widest_opening_Å": 2.1, "charge_e": 0.85, "dipole_e_Å": 1.15, "cell's_moment_muB": 10.9, "work_function_eV": 4.04}, {"molecules": 3, "per_nm2": 2.6, "is": "one more than the full layer", "bonds_to_the_face": {"Si–O": {"for_each_molecule": 1.0, "mean_Å": 1.68}}, "heights_Å": [4.1, 4.1, 4.2], "spacing_Å": 6.0, "hidden_share": 0.99, "widest_opening_Å": 0.2, "charge_e": 0.84, "dipole_e_Å": 1.13, "cell's_moment_muB": 10.0, "work_function_eV": 4.06}]}, "full_layer": {"criterion": "By our own criterion the layer is full once further molecules would each gain over 0.7 eV less than the first, on average. That is, roughly and within bounds of our own, how much more weakly a molecule could bind and still be taken up and stay at 200 °C.", "molecules": 2, "per_nm2": 1.7, "count_by_each_method_among_the_listed_coverages": {"r²SCAN+rVV10": 2, "rev-vdW-DF2": 2, "optB88-vdW": 2, "RPBE": 1}}, "values": [{"quantity": "the energy of adding the first molecule", "eV": {"r²SCAN+rVV10": -3.29, "rev-vdW-DF2": -3.02, "optB88-vdW": -3.26, "RPBE": -0.99}}, {"quantity": "the mean energy of adding a molecule, up to the full layer", "eV": {"r²SCAN+rVV10": -3.05, "rev-vdW-DF2": -2.86, "optB88-vdW": -3.15, "RPBE": -0.62}}], "notes": ["On a 3×3 mesh of k-points, r²SCAN+rVV10 moves the first molecule's energy by -0.03 eV (1%).", "On a 3×3 mesh of k-points, r²SCAN+rVV10 moves the full layer's mean energy by -0.01 eV (0%).", "In optB88-vdW the atoms' moments differ much from r²SCAN+rVV10's in the clean slab, the cell with 1 molecule, the cell with 2 molecules, the cell with 3 molecules and the layer with a hole.", "In rev-vdW-DF2 the atoms' moments differ much from r²SCAN+rVV10's in the clean slab, the cell with 1 molecule, the cell with 2 molecules, the cell with 3 molecules and the layer with a hole.", "In RPBE the atoms' moments differ much from r²SCAN+rVV10's in the clean slab, the cell with 1 molecule, the cell with 2 molecules, the cell with 3 molecules and the layer with a hole."], "structure": {"about": "The full layer as r²SCAN+rVV10 relaxed it, in Å, without the hydrogens on carbon. The vacuum lies along +z.", "cell_in_the_plane": [[11.25, 0.0], [-4.16, 10.45]], "molecules": ["Si 8.34 1.74 16.58; C 9.66 0.73 17.40; C 8.33 3.47 17.26; C 6.63 1.04 16.84; C 6.03 6.75 16.26; N 5.19 7.65 15.52; C 4.04 8.10 16.26", "Si -1.47 8.39 16.58; C 0.14 9.02 17.26; C -2.90 9.23 17.40; C -1.48 6.54 16.84; C 0.93 3.53 16.26; N 1.83 2.70 15.51; C 2.94 2.17 16.26"], "atoms_of_the_face_that_they_are_bonded_to": "Ru 5.31 7.84 13.63; Ru 1.76 2.60 13.62; O -1.55 8.71 14.95; O 8.66 1.78 14.95"}, "run_times": ["search for a layer's packing with the learned potential PET-MAD and D3(BJ), 3 runs (130 to 174 atoms): 298 to 429 s each on 32 vCPUs (AMD EPYC).", "r²SCAN+rVV10 relaxation, with the learned potential PET-MAD choosing the steps, 3 runs (108 to 130 atoms): 496 to 1,201 s each on 16 vCPUs (AMD EPYC).", "r²SCAN+rVV10 single point, with a search for lower electronic states, 6 runs (108 to 174 atoms): 422 to 676 s each on 16 vCPUs (AMD EPYC).", "anneals by molecular dynamics, and relaxations with a learned potential, and not DFT, 3 runs (130 to 174 atoms): 56 to 103 s each on one shared H100.", "r²SCAN+rVV10 start of a relaxation, with the learned potential PET-MAD choosing the steps, 15 runs (130 to 174 atoms): 659 to 2,021 s each on 16 vCPUs (AMD EPYC, Intel Xeon).", "r²SCAN+rVV10 relaxation of a molecule in the DFT code, with the learned potential PET-MAD choosing the steps (22 atoms): 44 s on 8 vCPUs (AMD EPYC).", "r²SCAN+rVV10 single point of a molecule in the DFT code, with a search for lower electronic states (22 atoms): 49 s on 8 vCPUs (AMD EPYC).", "search for a layer's weakest molecule with the learned potential PET-MAD and D3(BJ) (152 atoms): 53 s on 16 vCPUs (AMD EPYC 9755).", "rev-vdW-DF2 single point, with a search for lower electronic states, 5 runs (108 to 174 atoms): 265 to 564 s each on 16 vCPUs (AMD EPYC).", "optB88-vdW single point, with a search for lower electronic states, 5 runs (108 to 174 atoms): 291 to 674 s each on 16 vCPUs (AMD EPYC, Intel Xeon).", "RPBE single point, with a search for lower electronic states, 5 runs (108 to 174 atoms): 186 to 371 s each on 16 vCPUs (AMD EPYC).", "rev-vdW-DF2 single point of a molecule in the DFT code, with a search for lower electronic states (22 atoms): 26 s on 8 vCPUs (AMD EPYC).", "optB88-vdW single point of a molecule in the DFT code, with a search for lower electronic states (22 atoms): 25 s on 8 vCPUs (AMD EPYC).", "RPBE single point of a molecule in the DFT code, with a search for lower electronic states (22 atoms): 50 s on 8 vCPUs (Intel Xeon).", "r²SCAN+rVV10 single point, with a search for lower electronic states, 3 runs (108 to 152 atoms): 303 to 417 s each on 32 vCPUs (AMD EPYC)."]}